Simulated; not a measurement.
{"formula": "ZrIr6Ga5", "space_group": "Cmmm", "property": "electric field gradients and quadrupole couplings", "method": {"name": "r²SCAN", "program": "dft", "known_error": "These runs use's own PAW data, which differ from the ground state's."}, "notes": ["The gradients are for atoms at rest. Vzz is the tensor's principal value of largest size. A coupling is the size of eQVzz/h, for the isotope's tabulated quadrupole moment Q (Stone, IAEA, INDC(NDS)-0833, 2021). A site's number counts its element's sites in the structure's order.", "Spin–orbit coupling is left out, which can move the gradients at and beside Ir. In our tests it moved some heavy elements' by next to nothing, and Bi's in Bi₂Se₃ by over half."], "caution": "Some of these results are doubtful; see the notes after them.", "values": {"sites": {"Zr": {"Vzz_1e21_V_per_m2": -2.89, "asymmetry": 0.56, "isotope": "91Zr", "quadrupole_coupling_size_MHz": 12.3, "highest_NQR_line_MHz": 3.51}, "Ir1": {"Vzz_1e21_V_per_m2": 8.3, "asymmetry": 0.66, "Vzz_axis": "along c", "isotope": "191Ir", "quadrupole_coupling_size_MHz": 164, "highest_NQR_line_MHz": 87.7}, "Ir2": {"Vzz_1e21_V_per_m2": 15.2, "asymmetry": 0.07, "Vzz_axis": "at 47° to its shortest bond (to Ga)", "isotope": "191Ir", "quadrupole_coupling_size_MHz": 299, "highest_NQR_line_MHz": 150}, "Ga1": {"Vzz_1e21_V_per_m2": 3.72, "asymmetry": 1.0, "isotope": "69Ga", "quadrupole_coupling_size_MHz": 15.4, "highest_NQR_line_MHz": 8.87}, "Ga2": {"Vzz_1e21_V_per_m2": -0.83, "asymmetry": 0.64, "isotope": "69Ga", "quadrupole_coupling_size_MHz": 3.43, "highest_NQR_line_MHz": 1.83}, "Ga3": {"Vzz_1e21_V_per_m2": 1.85, "asymmetry": 0.83, "isotope": "69Ga", "quadrupole_coupling_size_MHz": 7.66, "highest_NQR_line_MHz": 4.25}}}, "structure": {"cell": {"a": 4.15, "b": 12.463, "c": 6.743}, "sites": [["Zr", "2a", 0, 0, 0], ["Ir", "4l", 0, 0.5, 0.2689], ["Ir", "8n", 0, 0.1703, 0.2578], ["Ga", "2d", 0, 0, 0.5], ["Ga", "4i", 0, 0.3325, 0], ["Ga", "4j", 0, 0.3347, 0.5]], "relaxed_in": "r²SCAN", "starting_structure": "a calculated one from the Alexandria database"}, "ground_state": {"method": "r²SCAN", "program": "dft", "energy_above_hull_meV_per_atom": 50, "magnetic_order": "none"}, "notes_on_the_results": {"notes": ["By Löwdin's projections in the DFT code, Ir1's d orbitals hold 8.11 electrons, and dxy + dx²−y² − (dxz + dyz)/2 − dz² is −0.08, with z along the axis of Vzz; Ir2's d orbitals hold 8.12 electrons, and dxy + dx²−y² − (dxz + dyz)/2 − dz² is −0.09, with z along the axis of Vzz. These counts move charge from anions to cations, so they compare only between sites with like neighbours, and to about 0.03 electron. A positive imbalance makes Vzz more positive, but uneven p orbitals, which aren't counted, often outweigh it.", "The gradient at Ir1 and Ir2 is less sure than the known error says.", "At Zr, Ga1, Ga2 and Ga3, a coarser mesh of k-points may change the gradient by up to a quarter, or by 0.04 × 10²¹ V/m² where it is small.", "Where the asymmetry is near 1, Vzz's sign and axis say little."]}, "run_times": {"this_property": ["r²SCAN single point with electric field gradients (12 atoms, 1,050 k-points): 56 s on 4 vCPUs (Intel Xeon).", "r²SCAN single point with electric field gradients on a coarser k-mesh as a check (12 atoms, 480 k-points): 33 s on 4 vCPUs (Intel Xeon).", "r²SCAN single point (12 atoms, 480 k-points): 77 s on 4 vCPUs (Intel Xeon).", "Together these used 11 vCPU-minutes."]}}